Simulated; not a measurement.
{"formula": "C4H4O4Pb", "space_group": "P2_1/c", "property": "effective masses", "method": {"name": "r²SCAN+rVV10 without spin–orbit coupling or phonons, as the bare bands' conductivity masses, averaged over each edge's carriers at 300 K", "program": "The DFT code and BoltzTraP2 26.3.1"}, "notes": ["The layers lie in the bc plane.", "A carrier's mass is the harmonic mean over directions.", "The distance to the next band is the least at one k-point, among the states within 0.1 eV of the edge.", "Spin–orbit coupling on its heavy atoms can change the masses markedly.", "Coordinates of k are in the reciprocal axes of the conventional cell.", "The remaining notes are on the crystal's structure and ground state.", "The gap in r²SCAN+rVV10 is typically 20 to 30% too narrow, by our tests.", "With spin–orbit coupling a gap in r²SCAN+rVV10 is usually too narrow, so it needn't be nearer the real one than the gap without."], "caution": "Some of these results are doubtful; see the notes after them.", "structure": {"cell": {"a": 9.519, "b": 6.605, "c": 8.915, "beta": 105.86}, "sites": [["Pb", "4e", 0.0673, 0.2402, 0.3614], ["H", "4e", 0.3146, 0.6524, 0.1424], ["H", "4e", 0.3912, 0.0708, 0.0367], ["H", "4e", 0.4108, 0.6954, 0.0031], ["H", "4e", 0.4912, 0.5527, 0.7083], ["C", "4e", 0.1875, 0.73, 0.4266], ["C", "4e", 0.28, 0.0566, 0.2116], ["C", "4e", 0.3284, 0.7407, 0.5543], ["C", "4e", 0.3826, 0.5364, 0.6279], ["O", "4e", 0.0871, 0.641, 0.9245], ["O", "4e", 0.1426, 0.0462, 0.1428], ["O", "4e", 0.1722, 0.5988, 0.3199], ["O", "4e", 0.3277, 0.1426, 0.3402]], "relaxed_in": "r²SCAN+rVV10", "starting_structure": "a measured one from the Crystallography Open Database"}, "values": {"electron_mass_mₑ": 1.5, "electron_masses_by_direction_mₑ": {"along b": 0.68, "at 3° from c": 2.2, "at 3° from the normal to the bc plane": 29}, "electron_mass_within_layers_mₑ": 1.0, "electron_density_of_states_mass_mₑ": 2.6, "effective_density_of_conduction_states_at_300_K_per_cm3": 1e+20, "conduction_bottom_at": "zone-boundary point k = (0.5, 0, 0)", "distance_to_the_next_conduction_band_eV": 0.18, "hole_mass_mₑ": 3.3, "hole_masses_by_direction_mₑ": {"along b": 1.9, "at 2° from the normal to the bc plane": 3.4, "at 2° from c": 9.1}, "hole_mass_within_layers_mₑ": 3.2, "hole_density_of_states_mass_mₑ": 3.5, "effective_density_of_valence_states_at_300_K_per_cm3": 1.6e+20, "valence_top_at": "Γ", "distance_to_the_next_valence_band_eV": 0.0}, "ground_state": {"method": "r²SCAN+rVV10", "program": "dft", "energy_above_hull_meV_per_atom": 100, "magnetic_order": "none"}, "notes_on_the_results": {"notes": ["The remaining notes are on the crystal's structure and ground state.", "Its volume ends 5% smaller than in the measured structure from which it began. The calculation leaves out thermal and zero-point expansion."], "on_the_method": {"known_error": "We have no test on bands as narrow as its holes', whose masses depend strongly on the functional, and whose real carriers often hop as small polarons."}}, "run_times": {"this_property": ["r²SCAN+rVV10 single point with band energies, 5 runs (52 atoms, 18 k-points): from 15 s (bands at 39 k-points) to 67 s (bands at 203 k-points) on 16 vCPUs (AMD EPYC), summing to 4.3 min.", "BoltzTraP2, band interpolation and Boltzmann transport (52 atoms, 6 bands, 459 irreducible k-points): 4 s on 4 vCPUs (AMD EPYC).", "Together these used 69 vCPU-minutes."]}}